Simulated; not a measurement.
{"formula": "SrFe2Ga9", "space_group": "P6/mmm", "property": "optical response and colour of a metal", "method": {"name": "r²SCAN", "program": "dft", "known_error": "In our tests on 21 metals, its reflectance near 633 nm missed the measured one by 4 percentage points in the median, but by 19 to 28 in copper, TiN and AuAl₂, and in an earlier test by 38 in VN."}, "notes": ["The spectrum is that of independent particles, without local fields or spin–orbit coupling. The free electrons' damping isn't calculated, but taken as 0.1 eV. The transitions between bands are smeared by 0.1 eV, and their lifetimes, which would smooth peaks and dips, are left out.", "A reflectance is a flat surface's at normal incidence, and the colour is that of its mirror reflection in daylight. They and ε are means over polarisations. The film is free-standing and has that mean ε, and the sunlight is AM1.5G. The sphere is far smaller than the wavelength, and a value for a range is a mean over photon energy.", "These are the figures of the magnetic order that is given, and can change much with that order. The plasma energy and colour can be far off if the moments are false.", "The lowest plasmon is taken as the first energy at which ε₁ rises through zero with an ε₂ under 2, or under 5 if that zero is sharp. The strongest peak of energy loss can lie far higher. Over 8 eV ε₁ often grazes zero, so the plasmon can be many eV wide, and another zero could have counted. Its energy hasn't been tested against measurement.", "The remaining notes are on the crystal's structure and ground state.", "r²SCAN puts the magnetic metals Cr, Fe and Co too low in energy beside many of their compounds, so one that has been made can seem unstable, most of all where that element is among its competing phases.", "r²SCAN can give a metal moments that are too large, or that the real one lacks, and can choose the wrong order."], "structure": {"cell": {"a": 7.976, "c": 3.759}, "sites": [["Sr", "1a", 0, 0, 0], ["Fe", "2c", "1/3", "2/3", 0], ["Ga", "3f", 0.5, 0, 0], ["Ga", "6m", 0.2062, 0.4124, 0.5]], "relaxed_in": "r²SCAN", "starting_structure": "a calculated one from the Alexandria database"}, "values": {"unscreened_plasma_energy_of_free_electrons_eV": 2.4, "least_unscreened_plasma_energy_over_polarisations_eV": 2.23, "polarisation_of_plasmon_and_onset": "along c", "lowest_plasmon_eV": 14.29, "interband_onset_eV": null, "reflectance_percent": {"450 nm": 60, "550 nm": 63, "633 nm": 59, "650 nm": 58}, "permittivity_at_633_nm": {"ε1": 19, "ε2": 37}, "interband_ε2": {"0.5 eV": 23, "0.75 eV": 25, "1 eV": 26, "1.25 eV": 31, "1.5 eV": 34, "2 eV": 39, "3 eV": 24, "5 eV": 9.9}, "colour_CIELAB": {"L*": 83, "a*": -2, "b*": 2, "C*": 3}, "sunlight_absorbed_by_an_opaque_piece_percent": 42, "daylight_through_a_10_nm_film_percent": 10, "width_of_hyperbolic_range_eV": 0.0, "absorption_of_a_small_sphere_in_water_um2_per_um3": {"400 to 700 nm": 8.2, "700 to 1350 nm": 2.7}, "mean_interband_ε2_from_800_to_2500_nm": 28}, "ground_state": {"method": "r²SCAN", "program": "dft", "energy_above_hull_meV_per_atom": 53, "magnetic_order": "antiferromagnetic"}, "notes_on_the_results": {"notes": ["The free electrons' plasma energy is 2.40 eV (2.2 across c and 2.7 along c). The plasmon is given for light polarised along c, where the crystal conducts best. That polarisation's ε₁ first rises through zero at 0.41 eV, but with an ε₂ of 29 that is too damped to count as a plasmon. The lowest zero that is sharp, or has little loss, is the plasmon at 14.29 eV.", "Up to 8 eV, the mean ε₂ of the transitions between bands has local peaks of 38 at 1.4 eV and 42 at 2.1 eV. For light polarised along c, the ε₂ of the transitions between bands is already over 1 at 0.3 eV, the lowest energy that is looked at, so no onset is given. A clear window, in which it stays under 1 just above the plasmon, is looked for only where the plasmon lies under 5 eV.", "At 633 nm, depending on the polarisation, it reflects 60% across c and 58% along c, a contrast of 2 points.", "The absorption of a small sphere of it in water has no strong, clear peak between 0.5 and 5 eV, but rises to 49 μm² per μm³ by 5 eV. The sphere's plasmon needs ε₁ near −3.5 and a small ε₂.", "From 2.39 eV to 3.07 eV, ε₁ is negative for one polarisation and positive for another, and that is the widest of several such stretches. But to count as hyperbolic it has to be larger in size than ε₂ in both, and no such range is 0.05 eV wide. Within that stretch it comes nearest at 2.55 eV, where ε is −4.9 + 29i across c and 4.0 + 23i along c."]}, "run_times": {"this_property": ["r²SCAN single point with independent-particle optics (12 atoms, 637 k-points, 157 bands, k·p interpolation between the k-points, spin-polarised): 1.8 min on 16 vCPUs (AMD EPYC)."]}}